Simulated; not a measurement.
{"formula": "YInS2", "space_group": "R3m", "property": "spin–orbit splittings at the band edges", "method": {"name": "r²SCAN with spin–orbit coupling", "program": "dft", "known_error": "In our tests on 11 semiconductors with no atom heavier than tellurium, r²SCAN's split-off energies were typically 5% under the measured ones (in Carrier and Wei, arXiv:cond-mat/0403409), while its gaps are usually too narrow, and its spin splittings have had only one test against measurement (Sakano et al., arXiv:1205.3005)."}, "notes": ["The bands, and so the gap, were made self-consistent with spin–orbit coupling, with no atom moved.", "Coordinates of k are in the reciprocal axes of the conventional cell."], "caution": "The crystal's structure or ground state is in some doubt; see the notes after the results.", "structure": {"cell": {"a": 3.946, "c": 22.658}, "sites": [["Y", "3a", 0, 0, 0], ["In", "3a", 0, 0, 0.1708], ["S", "3a", 0, 0, 0.3986], ["S", "3a", 0, 0, 0.5976]], "relaxed_in": "r²SCAN+rVV10", "starting_structure": "a calculated one from the Alexandria database"}, "values": {"r²SCAN_gap_without_the_coupling_eV": 1.13, "r²SCAN_gap_with_the_coupling_eV": 1.12, "valence_top_at": "zone-boundary point k = (0, 0, 1.5)", "conduction_bottom_at": "zone-boundary point k = (0, 0.5, 1)", "valence_spin_splitting_meV": 0, "valence_spin_splitting_coefficient_α_eV_Å": "under 0.05", "conduction_spin_splitting_meV": 0, "conduction_spin_splitting_coefficient_α_eV_Å": 0.07}, "ground_state": {"method": "r²SCAN+rVV10", "program": "dft", "energy_above_hull_meV_per_atom": 84, "magnetic_order": "none"}, "notes_on_the_results": {"notes": ["Without the coupling, neither edge is a threefold level that lies clear of the other bands, so no split-off energy is given.", "Spins at the valence edge: the band's two branches lie within 1 meV of each other. Near the zone-boundary point k = (0, 0, 1.5) they have no splitting that is linear in k, or one with a coefficient under 0.05 eV Å. The fit gives about 0.018, which is too small to be resolved here.", "Spins at the conduction edge: the band's two branches lie within 1 meV of each other. Near the zone-boundary point k = (0, 0.5, 1) they part by 2αk, with a linear coefficient α of 0.07 eV Å roughly along [1 3 −1], under 0.05 along [1 0 0], and next to nothing at right angles to both. The spins mix Rashba's pattern with Dresselhaus's. Their component along any one axis makes up at most 87% of their squared length, with each direction of k weighted by its splitting squared. The points that are equivalent to it, or nearly, have other axes, and over them all the share is 44%. Rashba's pattern makes up 41% of the spins' squared length, with the same weights.", "The remaining notes are on the crystal's structure and ground state.", "Another structure of this formula, one built by analogy with a form of TlYS₂, in space group R-3m, lies 19 meV per atom below the crystal.", "At its size, the gap in r²SCAN+rVV10 is typically 20 to 40% too narrow, by our tests, and can be under half the real one."]}, "run_times": {"this_property": ["r²SCAN single point, 2 runs (4 atoms): 5 s (100 k-points) and 8 s (400 k-points) on 4 vCPUs (AMD EPYC).", "r²SCAN single point with band energies, 2 runs (4 atoms, 100 k-points): 6 s (bands at 21 k-points) and 8 s (bands at 80 k-points) on 4 vCPUs (AMD EPYC).", "r²SCAN+SOC single point with band energies (4 atoms, 100 k-points, with a search for the band edges over many further k-points): 10 s on 16 vCPUs (AMD EPYC).", "Together these used 4.5 vCPU-minutes."]}}